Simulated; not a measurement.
{"formula": "YRh8P2", "space_group": "C2/m", "property": "electric field gradients and quadrupole couplings", "method": {"name": "r²SCAN", "program": "dft", "known_error": "In our tests on 74 crystals, 83 quadrupole couplings of various elements lay typically 10% from the measured ones, and within 25% four times in five, though small ones can be far off."}, "notes": ["The gradients are for atoms at rest. Vzz is the tensor's principal value of largest size. A site's number counts its element's sites in the structure's order."], "caution": "Some of these results are doubtful; see the notes after them.", "structure": {"cell": {"a": 11.495, "b": 3.917, "c": 8.985, "beta": 126.6}, "sites": [["Y", "2a", 0, 0, 0], ["Rh", "4i", 0.0299, 0, 0.3738], ["Rh", "4i", 0.2573, 0, 0.8976], ["Rh", "4i", 0.3191, 0, 0.6493], ["Rh", "4i", 0.343, 0, 0.3597], ["P", "4i", 0.436, 0, 0.1976]], "relaxed_in": "r²SCAN", "starting_structure": "a calculated one from the Open Quantum Materials Database"}, "values": {"sites": {"Y": {"Vzz_1e21_V_per_m2": -3.92, "asymmetry": 0.39}, "Rh1": {"Vzz_1e21_V_per_m2": 1.83, "asymmetry": 0.92}, "Rh2": {"Vzz_1e21_V_per_m2": -3.8, "asymmetry": 0.33}, "Rh3": {"Vzz_1e21_V_per_m2": -2.05, "asymmetry": 0.03}, "Rh4": {"Vzz_1e21_V_per_m2": -2.77, "asymmetry": 0.3}, "P": {"Vzz_1e21_V_per_m2": -2.97, "asymmetry": 0.6, "Vzz_axis": "towards a neighbouring Rh"}}}, "ground_state": {"method": "r²SCAN", "program": "dft", "energy_above_hull_meV_per_atom": 65, "magnetic_order": "none"}, "notes_on_the_results": {"notes": ["By Löwdin's projections, P's p orbital along the axis of Vzz holds 1.17 electrons, and the two across it 1.14 each on average. These counts move charge from anions to cations, so they compare only between sites with like neighbours, and to about 0.03 electron. In our tests an imbalance of under 0.2 electron followed the gradient poorly.", "At Y, Rh1, Rh2, Rh3 and Rh4, a coarser mesh of k-points may change the gradient by up to a quarter, or by 0.04 × 10²¹ V/m² where it is small.", "Where the asymmetry is near 1, Vzz's sign and axis say little."]}, "run_times": {"this_property": ["r²SCAN single point with electric field gradients, 2 runs (11 atoms): 16 s (648 k-points) and 28 s (1,323 k-points) on 16 vCPUs (AMD EPYC).", "r²SCAN single point (11 atoms, 648 k-points): 23 s on 16 vCPUs (AMD EPYC).", "Together these used 18 vCPU-minutes."]}}